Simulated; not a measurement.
{"material": "amorphous SiO₂/largely crystalline HfO₂ with an oxide layer of 50% Li and 50% P", "family": "dipole layers between amorphous silica and largely crystalline hafnia", "design": {"dopant": "Li", "codopant": "P", "share": 50}, "added_cations_1e14_per_cm2": {"Li": 3.63, "P": 3.63}, "method": "Learned potentials made this structure. NEP89 quenched the two films, and PET-MAD relaxed them, and then, with every mass set to 25 u, melted the middle of the stack at 5000 K, held it at 3200 K for 4.5 ps, cooled it to 1400 K in 9 ps and then to 100 K, and relaxed it. r²SCAN at 500 eV (PAW, Γ point, dipole correction) then relaxed it for up to 12 steps, towards 0.12 eV/Å. Atoms tagged 0 stayed where the potentials put them, and those tagged 2 moved as one body. The undoped stacks' and crystalline oxides' values were calculated beforehand in the DFT code, with the same PAW files. A threshold shift is the vacuum step of a blank, which is the same stack with a layer of HfO₂, less this stack's. In trials with P alone, no chain of bonds joined the silica to the hafnia in 3 of 16 cells. The shift of such a cell is that of two separate faces with the oxide between them, and not of a bonded gate stack.", "check_against_measurements": "This method missed its check: for six elements, differences between mean shifts were 0.32 V off, where 0.25 was allowed and predicting no change gives 0.44. That supports a large change's direction, and not its size. The other quantities are unchecked. No measured shift was compared for Li. No measured shift was compared for P.", "limits": "There is no silicon channel, gate metal or fixed charge, and the layer was put at the interface by hand. The potentials have no explicit long-range electrostatics. PET-MAD's energies favour large dipoles more than r²SCAN's do, so it probably exaggerates differences between layers. The slab's free faces can set its gap. The melt's height is fixed by an assumed volume for each oxide, which the added thickness mostly repeats.", "note": "This is one small glass. Its step scatters from glass to glass by 0.6 to 1.2 V, depending on the layer, so only the mean of many is a prediction. A state's shares are as the DFT code divides it among the atoms, and another division would give other shares.", "zero_of_the_shifts": "The blank only adds HfO₂ to HfO₂, which should shift nothing, yet its vacuum step lies 0.26 ± 0.05 V from that of the stack with no layer, for an unknown cause. So the zero of these shifts is unsure by about that much, and those from the blank were mostly more negative than the measured ones.", "threshold_shift_of_all_cells_V": {"mean": -0.717, "standard_error": 0.1, "cells": 127, "mean_from_the_stack_with_no_layer": -0.445}, "r2SCAN": {"vacuum_step_hafnia_less_silica_eV": -0.176, "slab_gap_eV": 4.08, "highest_filled_state_shares": {"O": 0.96, "Si": 0.0, "Hf": 0.04, "P": 0.0, "Li": 0.0}, "lowest_empty_state_shares": {"O": 0.43, "Si": 0.02, "Hf": 0.54, "P": 0.01, "Li": 0.01}, "threshold_shift_V": -1.12, "largest_force_left_eV_per_angstrom": 0.289, "dopants": {"Li": {"effective_coordination_number": 2.82, "oxygen_bond_angstrom": 1.921, "share_of_its_oxygens_on_Si": 0.45, "share_of_its_oxygens_on_Hf": 0.64}, "P": {"effective_coordination_number": 3.92, "oxygen_bond_angstrom": 1.539, "share_of_its_oxygens_on_Si": 0.25, "share_of_its_oxygens_on_Hf": 0.75}}, "Si_O_Si_bridges": 43, "oxygens_on_one_Si": 11, "O_O_bonds": 0}, "structure_from_the_learned_potentials": {"cell_angstrom": [10.5, 10.5, 29.0], "elements": "O O Si O O O O Si O O O Si O O O Si O Si Si O O O O O O O Si O Si Si O O O Si O O Si O Si O Si O O O O Si O O Si O Si O O O O Si O O Si O O Si Si O O Si Si O Si Si O O O O Hf O O O O O O O O O Hf Hf O Hf Hf O O Hf O Hf O O O Hf O Hf Hf O O O O O O Hf Hf O O O Hf Hf O O Hf O Hf O O Hf O O O Hf O O O O Hf Hf O Hf O O O Hf O O O O Hf Hf P O O Li P Li O O Li O P O O Li O P O O O O", "tags": "10001001100001100100101100100110101011111001100111110011100001001111001122121112221222121112211211212121222122111212121122221221111222112111212111111111111111111111", "positions_angstrom": [[6.306, 9.048, 9.975], [10.329, 9.98, 5.536], [3.38, 1.358, 6.239], [6.757, 5.049, 8.432], [0.869, 9.25, 9.881], [6.169, 8.656, 5.735], [4.841, 9.188, 7.918], [2.172, 9.223, 10.791], [4.669, 2.231, 13.908], [3.032, 5.545, 5.31], [8.821, 7.913, 5.612], [7.364, 7.682, 6.279], [7.902, 3.769, 6.464], [8.262, 7.585, 10.591], [0.776, 2.181, 10.586], [0.332, 0.782, 6.354], [10.494, 8.426, 7.644], [4.825, 1.976, 8.771], [10.331, 9.633, 8.733], [9.469, 2.91, 8.46], [9.351, 3.791, 11.009], [4.723, 3.605, 9.06], [4.827, 7.776, 13.239], [6.466, 2.215, 8.488], [10.488, 4.592, 6.756], [1.016, 7.548, 5.345], [10.359, 3.328, 9.815], [3.54, 8.05, 5.973], [9.413, 3.357, 6.899], [6.007, 6.926, 13.886], [8.109, 1.572, 11.866], [0.295, 0.471, 7.957], [8.334, 9.538, 12.508], [10.304, 8.426, 6.014], [3.654, 8.878, 10.192], [1.853, 0.997, 5.918], [1.052, 7.577, 13.024], [7.419, 7.092, 13.046], [1.239, 1.378, 11.948], [3.017, 0.17, 14.695], [8.826, 0.53, 12.867], [9.912, 2.078, 6.032], [6.963, 6.157, 5.975], [6.82, 3.675, 10.784], [0.829, 4.529, 9.24], [3.625, 4.202, 6.077], [1.872, 6.428, 7.476], [2.057, 7.924, 11.754], [7.704, 8.493, 9.361], [4.801, 0.709, 9.8], [6.343, 3.71, 9.26], [8.024, 0.478, 17.024], [3.558, 1.579, 7.846], [3.666, 2.724, 5.387], [2.159, 2.147, 13.012], [4.904, 9.633, 9.456], [2.225, 0.136, 11.53], [4.324, 0.111, 5.772], [2.386, 6.914, 5.992], [5.187, 4.408, 6.444], [7.48, 7.823, 7.878], [8.486, 7.937, 12.182], [4.714, 9.126, 6.316], [2.556, 3.998, 7.3], [9.852, 1.982, 16.203], [8.027, 3.216, 11.789], [3.162, 1.77, 14.284], [10.432, 0.731, 12.708], [6.7, 4.818, 6.821], [1.29, 4.928, 7.712], [7.712, 3.66, 13.291], [8.796, 9.704, 9.219], [6.389, 5.753, 23.625], [1.139, 8.507, 21.865], [6.093, 3.528, 14.62], [1.13, 5.78, 21.673], [2.519, 2.476, 15.589], [6.576, 5.942, 17.455], [6.435, 7.233, 19.995], [4.642, 8.509, 21.853], [4.641, 0.534, 21.668], [6.389, 0.503, 23.621], [6.895, 8.446, 17.563], [2.886, 5.755, 23.619], [9.891, 9.627, 22.162], [8.137, 1.79, 23.258], [1.579, 6.041, 13.306], [8.137, 7.039, 23.255], [1.499, 0.806, 19.497], [10.158, 1.595, 19.195], [1.735, 8.109, 16.812], [4.639, 1.792, 23.252], [4.637, 3.258, 21.862], [4.687, 0.68, 19.544], [0.013, 6.56, 15.087], [9.888, 8.192, 23.69], [0.194, 4.143, 14.276], [8.149, 1.038, 19.578], [6.386, 8.194, 23.677], [4.941, 6.01, 19.645], [4.638, 7.044, 23.246], [2.684, 4.529, 20.088], [6.386, 2.944, 23.686], [4.366, 4.723, 18.135], [1.134, 3.255, 21.862], [9.886, 5.75, 23.625], [8.145, 8.504, 21.864], [7.915, 8.31, 19.402], [9.884, 4.374, 22.155], [9.885, 2.942, 23.682], [6.191, 4.398, 19.973], [7.409, 3.557, 16.131], [6.303, 3.736, 17.944], [2.885, 4.375, 22.155], [9.325, 9.791, 19.901], [2.892, 8.194, 23.676], [0.128, 6.706, 17.161], [9.892, 0.502, 23.634], [9.854, 3.216, 17.879], [3.446, 7.306, 19.612], [2.886, 2.943, 23.682], [2.892, 9.626, 22.151], [8.144, 0.528, 21.677], [4.64, 5.779, 21.669], [9.326, 7.478, 18.304], [1.137, 1.79, 23.254], [2.893, 0.502, 23.619], [3.109, 1.869, 19.433], [1.727, 10.455, 17.702], [6.647, 10.032, 19.934], [3.125, 3.949, 16.751], [6.388, 4.375, 22.156], [8.135, 3.251, 21.862], [1.135, 7.041, 23.254], [1.546, 3.576, 18.098], [8.158, 3.019, 18.774], [8.136, 5.778, 21.673], [3.165, 8.606, 18.263], [2.074, 5.288, 15.646], [2.849, 9.814, 20.013], [1.134, 0.532, 21.673], [6.422, 7.498, 15.398], [6.395, 9.627, 22.151], [1.486, 9.829, 15.786], [0.918, 5.391, 14.588], [4.968, 3.243, 16.338], [4.537, 10.028, 17.958], [3.958, 7.332, 11.714], [6.113, 7.285, 16.911], [6.246, 10.207, 17.168], [6.122, 1.784, 18.767], [0.011, 4.334, 19.772], [3.584, 9.051, 13.812], [5.612, 5.372, 14.139], [9.026, 0.724, 15.911], [10.029, 7.589, 12.515], [9.994, 10.036, 15.728], [8.997, 4.027, 15.082], [1.45, 6.014, 18.525], [1.426, 4.682, 19.275], [4.606, 7.455, 17.142], [8.367, 0.863, 14.466], [9.813, 4.924, 16.982], [1.506, 8.646, 14.113]]}, "structure_after_r2SCAN": {"cell_angstrom": [10.5, 10.5, 29.0], "elements": "O O Si O O O O Si O O O Si O O O Si O Si Si O O O O O O O Si O Si Si O O O Si O O Si O Si O Si O O O O Si O O Si O Si O O O O Si O O Si O O Si Si O O Si Si O Si Si O O O O Hf O O O O O O O O O Hf Hf O Hf Hf O O Hf O Hf O O O Hf O Hf Hf O O O O O O Hf Hf O O O Hf Hf O O Hf O Hf O O Hf O O O Hf O O O O Hf Hf O Hf O O O Hf O O O O Hf Hf P O O Li P Li O O Li O P O O Li O P O O O O", "tags": "10001001100001100100101100100110101011111001100111110011100001001111001122121112221222121112211211212121222122111212121122221221111222112111212111111111111111111111", "positions_angstrom": [[6.295, 9.063, 9.967], [10.329, 9.98, 5.536], [3.38, 1.358, 6.239], [6.757, 5.049, 8.432], [0.779, 9.262, 9.941], [6.169, 8.656, 5.735], [4.841, 9.188, 7.918], [2.135, 9.242, 10.789], [4.902, 2.439, 13.715], [3.032, 5.545, 5.31], [8.821, 7.913, 5.612], [7.364, 7.682, 6.279], [7.902, 3.769, 6.464], [8.336, 7.657, 10.526], [0.794, 2.216, 10.512], [0.332, 0.782, 6.354], [10.494, 8.426, 7.644], [4.823, 1.974, 8.775], [10.331, 9.633, 8.733], [9.469, 2.91, 8.46], [9.392, 3.886, 10.941], [4.723, 3.605, 9.06], [4.729, 7.721, 12.909], [6.456, 2.216, 8.448], [10.488, 4.592, 6.756], [1.016, 7.548, 5.345], [10.382, 3.362, 9.776], [3.54, 8.05, 5.973], [9.413, 3.357, 6.899], [5.963, 7.102, 13.676], [8.219, 1.623, 11.747], [0.295, 0.471, 7.957], [8.63, 9.614, 12.41], [10.304, 8.426, 6.014], [3.553, 8.949, 10.079], [1.853, 0.997, 5.918], [1.039, 7.581, 13.125], [7.428, 7.306, 12.968], [1.34, 1.497, 11.877], [3.24, 0.288, 14.286], [8.957, 0.639, 12.793], [9.912, 2.078, 6.032], [6.963, 6.157, 5.975], [6.837, 3.669, 10.745], [0.853, 4.562, 9.234], [3.625, 4.202, 6.077], [1.872, 6.428, 7.476], [2.023, 8.001, 11.788], [7.696, 8.546, 9.331], [4.821, 0.72, 9.804], [6.342, 3.701, 9.231], [8.087, 0.923, 16.864], [3.558, 1.579, 7.846], [3.666, 2.724, 5.387], [2.39, 2.334, 12.767], [4.875, 9.63, 9.46], [2.214, 0.191, 11.47], [4.324, 0.111, 5.772], [2.386, 6.914, 5.992], [5.187, 4.408, 6.444], [7.48, 7.823, 7.878], [8.6, 7.997, 12.104], [4.714, 9.126, 6.316], [2.556, 3.998, 7.3], [9.976, 2.219, 15.828], [8.095, 3.256, 11.688], [3.406, 1.904, 14.018], [10.554, 1.002, 12.796], [6.7, 4.818, 6.821], [1.29, 4.928, 7.712], [7.862, 3.772, 13.177], [8.766, 9.767, 9.129], [6.353, 6.417, 23.169], [1.103, 9.171, 21.408], [6.274, 3.716, 14.524], [1.095, 6.443, 21.217], [2.734, 2.454, 15.383], [6.742, 6.356, 16.984], [6.333, 7.809, 19.512], [4.607, 9.173, 21.396], [4.606, 1.198, 21.211], [6.354, 1.167, 23.164], [7.034, 8.876, 17.142], [2.851, 6.418, 23.162], [9.856, 10.291, 21.706], [8.101, 2.454, 22.801], [1.973, 6.081, 13.097], [8.102, 7.702, 22.798], [1.507, 1.523, 18.956], [10.135, 2.12, 18.622], [1.858, 8.59, 16.44], [4.603, 2.455, 22.795], [4.602, 3.921, 21.406], [4.772, 1.157, 19.09], [0.564, 6.778, 14.702], [9.853, 8.855, 23.233], [0.432, 4.29, 14.105], [8.176, 1.57, 19.146], [6.351, 8.858, 23.22], [4.805, 6.636, 19.156], [4.603, 7.708, 22.79], [2.577, 4.994, 19.599], [6.351, 3.608, 23.23], [4.428, 5.166, 17.716], [1.099, 3.918, 21.405], [9.85, 6.414, 23.169], [8.109, 9.168, 21.408], [7.948, 8.789, 19.11], [9.848, 5.037, 21.698], [9.85, 3.606, 23.226], [6.16, 5.081, 19.581], [7.74, 3.889, 15.973], [6.415, 4.298, 17.729], [2.85, 5.039, 21.698], [9.334, 10.344, 19.521], [2.856, 8.857, 23.219], [0.134, 7.278, 16.786], [9.856, 1.165, 23.177], [9.638, 3.742, 17.268], [3.254, 7.9, 19.324], [2.85, 3.607, 23.225], [2.856, 10.29, 21.694], [8.108, 1.192, 21.22], [4.604, 6.442, 21.213], [9.386, 7.962, 18.043], [1.101, 2.454, 22.797], [2.857, 1.166, 23.162], [3.264, 2.456, 18.44], [1.681, 10.899, 17.36], [6.626, 10.541, 19.502], [3.296, 3.796, 16.806], [6.353, 5.039, 21.7], [8.099, 3.914, 21.406], [1.1, 7.704, 22.797], [1.317, 3.99, 17.726], [8.201, 3.618, 18.559], [8.1, 6.442, 21.216], [3.147, 9.183, 17.943], [2.449, 5.199, 15.437], [2.885, 10.571, 19.572], [1.098, 1.196, 21.216], [6.121, 7.953, 15.099], [6.36, 10.29, 21.695], [1.563, 10.275, 15.396], [1.364, 5.401, 14.399], [5.207, 3.378, 16.217], [4.61, 10.494, 17.521], [3.461, 6.711, 12.051], [6.172, 7.714, 16.632], [6.322, 10.576, 16.752], [6.201, 2.361, 18.548], [-0.126, 4.954, 19.371], [3.619, 9.172, 13.371], [5.764, 5.534, 14.056], [9.109, 0.972, 15.728], [10.06, 7.429, 12.46], [10.005, 10.229, 15.632], [9.116, 4.497, 14.519], [1.41, 6.474, 18.051], [1.281, 5.164, 18.831], [4.728, 7.822, 17.178], [8.346, 0.977, 14.327], [9.82, 5.536, 16.522], [1.342, 8.979, 13.892]]}, "run_times": ["melt and quench of 2 cells with the learned potential PET-MAD, 64 runs (164 atoms): 2,331 to 5,961 s each on 4 vCPUs (AMD EPYC, Intel Xeon).", "r²SCAN relaxation, 128 runs (164 atoms): 110 to 1,378 s each on 16 vCPUs (AMD EPYC, Intel Xeon).", "HSE06 single point, 4 runs (164 atoms): 411 to 694 s each on 16 vCPUs (AMD EPYC, Intel Xeon)."]}